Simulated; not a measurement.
{"formula": "La2Ir4Ga3Ge", "space_group": "P-4m2", "property": "plasma frequency and Fermi velocity", "method": {"name": "r²SCAN", "program": "The DFT code and BoltzTraP2 26.3.1", "known_error": "In our tests on 28 metals, its plasma frequencies missed the measured ones by 13% in the median and were mostly too high, most of all in the magnets Fe and FeSn, at 1.7 and 2.6 times the measured."}, "notes": ["BoltzTraP2 interpolated the bands from 276 irreducible k-points. The sums over the Fermi surface are at 300 K, without spin–orbit coupling. The plasma frequency is Drude's, unscreened. All electrons are taken to have one mean free path λ, which isn't calculated. Correlations that make electrons heavier are left out."], "values": {"plasma_frequency_eV": 3.66, "rms_fermi_velocity_1e5_m_per_s": 4.2, "resistivity_times_mean_free_path_1e-16_ohm_m2": 16.7, "lowest_plasma_frequency_eV": 2.59, "highest_plasma_frequency_eV": 4.09, "resistivity_times_mean_free_path_along_best_axis_1e-16_ohm_m2": 13.6, "resistivity_times_mean_free_path_along_worst_axis_1e-16_ohm_m2": 30.5}, "structure": {"cell": {"a": 4.348, "c": 10.003}, "sites": [["La", "2g", 0, 0.5, 0.2414], ["Ir", "1a", 0, 0, 0], ["Ir", "1b", 0.5, 0.5, 0], ["Ir", "2g", 0, 0.5, 0.6249], ["Ga", "1c", 0.5, 0.5, 0.5], ["Ga", "2g", 0, 0.5, 0.8751], ["Ge", "1d", 0, 0, 0.5]], "relaxed_in": "r²SCAN", "starting_structure": "a calculated one from the Alexandria database"}, "ground_state": {"method": "r²SCAN", "program": "dft", "energy_above_hull_meV_per_atom": 27, "magnetic_order": "none"}, "notes_on_the_results": {"notes": ["The plasma frequency is 4.09 eV in the ab plane and 2.59 along c, with a root mean square of 3.66. On their own k-mesh, these sums have 0.55 states per eV and atom at the Fermi level.", "The resistivity times λ is 13.6 × 10⁻¹⁶ Ω m² in the ab plane and 30.5 along c, with a harmonic mean of 16.7."]}, "run_times": {"this_property": ["r²SCAN single point with band energies (10 atoms, 256 k-points, bands at 50 k-points): 24 s on 4 vCPUs (AMD EPYC).", "r²SCAN single point with band energies, 4 runs (10 atoms, 256 k-points): from 14 s (bands at 126 k-points) to 33 s (bands at 320 k-points) on 16 vCPUs (AMD EPYC), summing to 95 s.", "BoltzTraP2, band interpolation and Boltzmann transport, 3 runs (10 atoms, 9 bands): from 4 s (50 irreducible k-points) to 5 s (276 irreducible k-points) on 4 vCPUs (AMD EPYC), summing to 14 s.", "Together these used 28 vCPU-minutes."]}}